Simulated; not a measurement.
{"formula": "YCu2O4", "space_group": "I4_1/a", "property": "band gap", "method": {"name": "HSE06, without phonons or spin–orbit coupling", "program": "dft", "known_error": "In our tests on nine magnetic oxides of copper, HSE06's gap was always wider than the measured one, by 1.4 eV on average."}, "notes": ["HSE06's band edges were sought on its k-mesh, at points where the ground state's bands lie at or near their edges, and where its own levels pointed to a narrower gap. So a place that symmetry doesn't fix is usually taken from those bands, and is only rough.", "HSE06 can hold up moments and open a false gap in a compound of more than divalent copper that is really a metal.", "Coordinates of k are in the reciprocal axes of the conventional cell.", "The remaining notes are on the crystal's structure and ground state.", "r²SCAN can choose the wrong magnetic order, or give one to a crystal that really has none."], "caution": "The crystal's structure or ground state is in some doubt; see the notes after the results.", "structure": {"origin_choice": 2, "cell": {"a": 5.637, "c": 9.561}, "sites": [["Y", "4a", 0, 0.25, 0.125], ["Cu", "8d", 0, 0, 0.5], ["O", "16f", 0.1465, 0.0405, 0.3232]], "relaxed_in": "r²SCAN", "starting_structure": "a calculated one from the Alexandria database"}, "values": {"band_gap_eV": 1.85, "gap_type": "indirect", "valence_top_at": "near k = (0.09, 0.27, 0.74)", "conduction_bottom_at": "zone-boundary point k = (0, 0, 1)", "least_direct_gap_eV": 1.9, "least_direct_gap_at": "near k = (0.16, 0.05, 1)", "sizes_of_the_largest_moments_within_atomic_spheres_μB": {"Cu": 0.7}}, "ground_state": {"method": "r²SCAN", "program": "dft", "energy_above_hull_meV_per_atom": 0, "band_gap_eV": 0.4, "magnetic_order": "antiferromagnetic"}, "notes_on_the_results": {"notes": ["The remaining notes are on the crystal's structure and ground state.", "In its magnetic order, a distortion strains the crystal by up to 1.8% and shifts atoms by up to 0.05 Å, which is averaged out in the structure that is given."]}, "run_times": {"this_property": ["HSE06 single point with band energies (14 atoms, 48 k-points, bands at 2 k-points, spin-polarised): 44 s on 16 vCPUs (AMD EPYC)."]}}